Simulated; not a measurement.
{"title": "Dissociative adsorption, on bare monoclinic ZrO₂(-111): SiH₂(NEt₂)₂ dissociates at its bond to NEt₂", "sort": "dissociative adsorption", "process": "Steps of this sort occur in chemical vapour and atomic layer deposition. These molecules and this surface are one of many combinations that were calculated for comparison, and need not be a working process.", "equation": "SiH₂(NEt₂)₂ → SiH₂(NEt₂)* + NEt₂*", "notation": "A star marks what is bound to the surface. NEt₂ is diethylamido.", "surface": "bare monoclinic ZrO₂(-111)", "molecules": ["SiH₂(NEt₂)₂, bis(diethylamino)silane (BDEAS)"], "series": [{"series": "on several surfaces: SiH₂(NEt₂)₂ dissociates at its bond to NEt₂", "what_changes": "the surface", "here": "bare monoclinic ZrO₂(-111)"}, {"series": "on bare monoclinic ZrO₂(-111): SiH₂L₂ dissociates at its bond to L", "what_changes": "the ligand L", "here": "NEt₂"}], "method": {"slab": "The slab was cut from the bulk crystal, with 3 trilayers, of which the lowest is held. Its back is bare and relaxed. The cell has r²SCAN+rVV10's own lattice constants. For this record DFT relaxed all but the 36 held atoms of the slab's 108 (Zr₃₆O₇₂), in a periodic cell of 11.97 by 12.18 Å at 114° (1.33 nm²) that is 27.5 Å high. Any DFT that went into making the slab beforehand, as for its lattice constants, was done in our DFT code, another plane-wave PAW code.", "dft": "Plane-wave PAW DFT in VASP 6.6.1, with a cutoff of 500 eV, the Γ point alone, Gaussian smearing of 0.01 eV and a dipole correction. Each gas is one molecule in a box, at the same cutoff. The PAW datasets are VASP's C_GW_new, H_GW, N_GW_new, O_GW_new, Si and Zr_sv_GW, whose projectors are applied in real space on slabs. Structures were converged on r²SCAN+rVV10's own forces, to 0.03 eV/Å unless a doubt says otherwise, by our optimiser, in which a learned potential only chooses the next point. Each energy is then a single point from a fresh start, with its total moment held at a whole number. Where a closed shell on a slab had orbitals that polarise easily, or a narrow gap, a start with opposed moments was tried too, and a triplet if that won, if the gap was narrow or, in r²SCAN+rVV10, if one atom had filled and empty levels close together. A molecule with a small gap was tried at other total moments. Other methods began from r²SCAN+rVV10's moments, and on a slab kept an open shell's total. The lowest state is given, and that search can miss a lower one. The values in HSE06-D3(BJ), rev-vdW-DF2 and RPBE are such single points on r²SCAN+rVV10's structures, and not those methods' own minima or saddles. RPBE has no dispersion term, so can put a state that dispersion binds, as it does a large adsorbed molecule, far too high. Short launches in RPBE start each run, seed its spins, and print the charges of r²SCAN+rVV10's orbitals, which they then hold still. Their energies and forces, of which VASP can warn, aren't used.", "search": "Paths were searched with the potential PET-MAD (PET-MAD-S 1.6, learned from r²SCAN without spin), with D3(BJ) added. From 16 choices of reacting atoms it relaxed 318 poses with the bonds half made, tried to climb from 47 of them to saddles, and drove the bonds from 20 other starts, and found 36 paths, repeats included. The choices were of these sorts: with the molecule's Si brought to an O atom bonded to two Zr, and its N to a Zr atom bonded to six O, across the bond between those; with the molecule's Si brought to an O atom bonded to two Zr, and its N to a Zr atom bonded to six O; with the molecule's Si brought to an O atom bonded to three Zr, and its N to a Zr atom bonded to six O, across the bond between those; with the molecule's Si brought to an O atom bonded to three Zr, and its N to a Zr atom bonded to six O; with the molecule's Si brought to an O atom bonded to four Zr, and its N to a Zr atom bonded to six O; with the molecule's Si brought to an O atom bonded to four Zr, and its N to a Zr atom bonded to six O, across the bond between those. A second learned potential made 192 further searches for saddles and relaxed 200 poses of the adsorbed gas. The path that is given began as the second potential's proposal. 3 of the lowest paths were then tried in DFT. The record gives one that runs downhill from the gas if there is one, and otherwise the lowest, preferring those without side reactions. Each saddle has a negative curvature in DFT, and was followed down on both sides. A lower path, or another reaction altogether, may exist. Any barrier between the gas and the path's start wasn't searched for in DFT.", "zero_point_terms": "They are harmonic, from the vibrations of 19 atoms at and around the reacting bonds, with all the others held. Each is for r²SCAN+rVV10's own states, and needn't suit a method whose value is between others. None is given for a value whose free molecule isn't wholly among those atoms. DFT's are from central differences of 0.03 Å, which soften the turning of an X–H, so that a free H₂'s or HF's reads up to about 200i cm⁻¹. "}, "known_errors": ["This sort of step missed our check against measurements. Against 2 measured activation energies of water's and methanol's sticking on Si(001), with zero-point terms added, r²SCAN+rVV10 was off by 0.45 eV on average (123% of their mean size), and too low in each. On the same structures the error was 0.27 eV (74%) in HSE06-D3(BJ), 0.33 eV (92%) in rev-vdW-DF2, 0.15 eV (40%) in RPBE. An apparent activation energy of sticking is only a rough measure of the saddle's energy from the gas. No precursor was checked. These checks, and any counts of repeated searches, are from calculations in our DFT code, another code. On our DFT code's structures for 81 cases, VASP's barriers and energies differed from that code's by a mean 0.016 eV in r²SCAN+rVV10 (1.4% of their mean size), by 0.009 eV or less in HSE06-D3(BJ) and RPBE (under 1%), and by 0.031 eV in rev-vdW-DF2 (3%). In the 38 quickest of 64 cases that were repeated whole, r²SCAN+rVV10's values differed by a median 0.013 eV (1%). But three of those searches ended with another path or site, and had values up to fourfold, or 1.5 eV, apart.", "In 97 random steps of this kind, searched with one potential, a second search with twice the tries found a path more than 0.1 eV lower, or one with no barrier, in 16, where barriers averaged 0.9 eV. Three slower ones hadn't ended, and neither search can find a mechanism that wasn't among its routes.", "In our DFT code, a finer k-mesh moved barriers and reaction energies by under 0.01 eV on average (under 1%), and by 0.17 eV at most.", "Energies are electronic ones, extrapolated to no smearing, with no zero-point, thermal or entropy terms and no spin–orbit coupling. They hold for this slab and coverage, and the slab's size wasn't varied for this case."], "reacting_bonds": {"site_and_mechanism": "with the molecule's Si brought to an O atom bonded to two Zr, and its N to a Zr atom bonded to six O, across the bond between those", "bonds_to_form": ["Si109–O107", "N114–Zr97"], "bonds_to_break": ["Si109–N114"], "bonds_free_to_break_or_stay": ["O107–Zr97"]}, "outcome": "Two saddles were found on the path.", "values": [{"quantity": "barrier", "definition": "The energy of saddle 1 less that of the path's start. It's the path's largest rise from a minimum to a later saddle.", "eV": {"r²SCAN+rVV10": 0.29, "HSE06-D3(BJ)": 0.29, "rev-vdW-DF2": 0.28, "RPBE": 0.61}, "agreement": "The slab's 3 methods with dispersion span 0.01 eV, or 3% of r²SCAN+rVV10's value.", "zero_point_term_to_add_eV": {"r²SCAN+rVV10": 0.0}}, {"quantity": "saddle's energy from the gas", "definition": "The energy of saddle 1 less that of the reactants apart. It's negative where the saddle lies below the gas's level.", "eV": {"r²SCAN+rVV10": -0.8, "HSE06-D3(BJ)": -1.09, "rev-vdW-DF2": -0.66, "RPBE": 1.07}, "agreement": "The slab's 3 methods with dispersion agree on the sign, and span 0.43 eV, or 54% of r²SCAN+rVV10's value. RPBE, without dispersion, has the opposite sign to r²SCAN+rVV10."}, {"quantity": "reverse barrier, out of an earlier well", "definition": "The energy of saddle 1 less that of intermediate 2. It's the largest such rise on the way back from the path's end. In RPBE, another of the path's saddles or minima gives a larger value, which is the one given. Intermediate 2 comes before the step's own change is complete, and from the path's end back to it the largest rise is only 0.06 eV in r²SCAN+rVV10.", "eV": {"r²SCAN+rVV10": 1.04, "HSE06-D3(BJ)": 1.0, "rev-vdW-DF2": 0.79, "RPBE": 0.21}, "agreement": "The slab's 3 methods with dispersion span 0.25 eV, or 24% of r²SCAN+rVV10's value.", "zero_point_term_to_add_eV": {"r²SCAN+rVV10": -0.01}}, {"quantity": "largest rise", "definition": "Each method's own largest rise from one state to a later one, between the reactants and the products, among the states that it calculated. In r²SCAN+rVV10 it's from the path's start to saddle 1.", "eV": {"r²SCAN+rVV10": 0.29, "HSE06-D3(BJ)": 0.29, "rev-vdW-DF2": 0.28, "RPBE": 1.15}, "agreement": "The slab's 3 methods with dispersion span 0.01 eV, or 3% of r²SCAN+rVV10's value.", "zero_point_term_to_add_eV": {"r²SCAN+rVV10": 0.0}}, {"quantity": "adsorption energy", "definition": "The energy of intermediate 2 less that of the reactants apart. It's negative where the gas binds. In that state O107–Si109 formed already, though none of the step's bonds has parted. But that state lies past the path's highest saddle, so it isn't the one in which the gas first binds. Only places near the reacting sites were searched.", "eV": {"r²SCAN+rVV10": -1.84, "HSE06-D3(BJ)": -2.08, "rev-vdW-DF2": -1.45, "RPBE": 1.15}, "agreement": "The slab's 3 methods with dispersion agree on the sign, and span 0.63 eV, or 34% of r²SCAN+rVV10's value. RPBE, without dispersion, has the opposite sign to r²SCAN+rVV10."}, {"quantity": "reaction energy", "definition": "The energy of the path's end less that of the reactants apart. It's negative where the step releases energy. The product is the minimum in which this path ends, and may not be the lowest.", "eV": {"r²SCAN+rVV10": -1.74, "HSE06-D3(BJ)": -2.01, "rev-vdW-DF2": -1.4, "RPBE": 0.86}, "agreement": "The slab's 3 methods with dispersion agree on the sign, and span 0.61 eV, or 35% of r²SCAN+rVV10's value. RPBE, without dispersion, has the opposite sign to r²SCAN+rVV10."}, {"quantity": "reaction energy to the lowest product found", "definition": "The same equation's energy, to the lowest product of a separate search over sites and conformers, which a learned potential proposed and DFT relaxed. No path to that product was calculated. This case's series take this value. Its route or site, before it relaxed: with the molecule's Si brought to an O atom bonded to two Zr, and its N to a Zr atom bonded to six O. In it Zr92 is bonded to N114, O104, O85, O95, O102, O80 and O71; O107 is bonded to Si109, Zr83 and Zr97; Si109 is bonded to H110, H111, O107 and N129; N114 is bonded to C115, C113 and Zr92.", "eV": {"r²SCAN+rVV10": -2.28, "HSE06-D3(BJ)": -2.54, "rev-vdW-DF2": -1.96, "RPBE": 0.19}, "agreement": "The slab's 3 methods with dispersion agree on the sign, and span 0.58 eV, or 25% of r²SCAN+rVV10's value. RPBE, without dispersion, has the opposite sign to r²SCAN+rVV10."}], "notes": ["Where two minima follow each other on the path, the saddle between them wasn't located. They can differ in conformation or in bonding.", "DFT's first path began with a bond already parted or formed, and the way there raised its top to -0.58 eV from the reactants apart in r²SCAN+rVV10. It then tried the proposed paths that start whole and whose saddles lay below that. This record gives the second path. The first's last energy is -1.80 eV.", "No rate is given, since the barrier or the vibrations that were calculated don't support one.", "HSE06-D3(BJ)'s exact exchange is on VASP's coarser grid (PRECFOCK = Fast). "], "states": {"about": "All of these are r²SCAN+rVV10's, unless a key names another method. An atom's number is its place in the cell, and a bonded neighbour is any atom within about 1.3 times the sum of the covalent radii, which at a saddle can be a mere contact. Energies count from the surface before the step, with any arriving gas far away. An imaginary wavenumber is from DFT's curvature along a direction that the optimiser's model gave, so its size is roughly a lower limit. A slab's gap and edges are those of the whole thin slab at its k-points, surface states and underside included, so they aren't the material's own. Where a molecule has no bound empty level, its LUMO is a state of its box. The dipole is the whole cell's, and is positive where its positive end is on top. Bader's charges are from VASP's smooth valence density, in basins that critic2 found, and in tests lay up to 0.23 e from those of our DFT code (about 6% of Si's, and 10% of H's). ", "in_order": [{"state": "the surface before the step", "is": "a minimum", "lengths_Å": {"O107–Zr97": 1.98}, "bonded_neighbours_Å": {"Zr97": "O107 1.98, O73 2.00, O94 2.13, O76 2.26, O103 2.27, O100 2.28", "O107": "Zr97 1.98, Zr83 1.98"}, "bader_charges_e": {"Zr97": 2.64, "O107": -1.21}, "gap_eV": {"r²SCAN+rVV10": 4.16, "HSE06-D3(BJ)": 5.25}, "band_edges_from_the_vacuum_eV": {"r²SCAN+rVV10": {"highest_filled": -6.88, "lowest_empty": -2.72}, "HSE06-D3(BJ)": {"highest_filled": -7.57, "lowest_empty": -2.32}}, "dipole_e_Å": 0.0}, {"state": "the arriving gas", "is": "a molecule of SiC₈H₂₂N₂", "lengths_Å": {"Si109–N114": 1.71}, "bonded_neighbours_Å": {"Si109": "H110 1.49, H111 1.49, N114 1.71, N129 1.71", "N114": "C115 1.46, C113 1.46, Si109 1.71"}, "bader_charges_e": {"Si109": 2.86, "N114": -1.57}, "homo_lumo_gap_eV": {"r²SCAN+rVV10": 4.8, "HSE06-D3(BJ)": 5.16}}, {"state": "the path's start", "is": "a minimum", "energy_eV": -1.09, "lengths_Å": {"Si109–O107": 3.58, "N114–Zr97": 5.75, "Si109–N114": 1.71, "O107–Zr97": 1.98}, "bonded_neighbours_Å": {"Zr97": "O107 1.98, O73 2.00, O94 2.13, O76 2.26, O100 2.26, O103 2.28", "O107": "Zr83 1.98, Zr97 1.98", "Si109": "H111 1.47, H110 1.49, N114 1.71, N129 1.72", "N114": "C115 1.46, C113 1.46, Si109 1.71"}, "bader_charges_e": {"Zr97": 2.63, "O107": -1.21, "Si109": 2.87, "N114": -1.57, "sum over the atoms from the gas": 0.03}, "gap_eV": {"r²SCAN+rVV10": 2.9, "HSE06-D3(BJ)": 3.91}, "dipole_e_Å": 0.47, "other_bonds_since_the_reactants": "Zr93–H110 formed"}, {"state": "saddle 1", "is": "a saddle", "energy_eV": -0.8, "lengths_Å": {"Si109–O107": 2.42, "N114–Zr97": 4.41, "Si109–N114": 1.73, "O107–Zr97": 2.03}, "angles_deg": {"N114–Si109–O107": 119, "Zr97–O107–Si109": 124, "Si109–N114–Zr97": 62, "O107–Zr97–N114": 54}, "bonded_neighbours_Å": {"Zr97": "O73 1.99, O107 2.03, O94 2.14, O100 2.23, O76 2.23, O103 2.27", "O107": "Zr83 2.03, Zr97 2.03", "Si109": "H111 1.48, H110 1.52, N114 1.73, N129 1.75", "N114": "C113 1.45, C115 1.46, Si109 1.73"}, "bader_charges_e": {"Zr97": 2.64, "O107": -1.26, "Si109": 2.85, "N114": -1.54, "sum over the atoms from the gas": 0.01}, "gap_eV": {"r²SCAN+rVV10": 2.64, "HSE06-D3(BJ)": 3.62}, "dipole_e_Å": 0.29, "other_bonds_since_the_reactants": "Zr93–H110 formed"}, {"state": "intermediate 1", "is": "a minimum", "energy_eV": -1.27, "lengths_Å": {"Si109–O107": 1.74, "N114–Zr97": 3.71, "Si109–N114": 1.77, "O107–Zr97": 2.14}, "other_bonds_since_the_reactants": "Zr93–H110 formed"}, {"state": "intermediate 2", "is": "a minimum", "energy_eV": -1.84, "lengths_Å": {"Si109–O107": 1.68, "N114–Zr97": 2.33, "Si109–N114": 2.03, "O107–Zr97": 2.23}, "bonded_neighbours_Å": {"Zr97": "O73 2.10, O94 2.13, O76 2.19, O103 2.21, O107 2.23, O100 2.26, N114 2.33", "O107": "Si109 1.68, Zr83 2.08, Zr97 2.23", "Si109": "H111 1.49, H110 1.51, O107 1.68, N129 1.89, N114 2.03", "N114": "C113 1.47, C115 1.49, Si109 2.03, Zr97 2.33"}, "bader_charges_e": {"Zr97": 2.66, "O107": -1.47, "Si109": 2.9, "N114": -1.36, "sum over the atoms from the gas": 0.14}, "gap_eV": {"r²SCAN+rVV10": 2.67, "HSE06-D3(BJ)": 3.6}, "dipole_e_Å": 0.31}, {"state": "saddle 2", "is": "a saddle", "energy_eV": -1.68, "lengths_Å": {"Si109–O107": 1.65, "N114–Zr97": 2.17, "Si109–N114": 2.61, "O107–Zr97": 2.26}, "angles_deg": {"N114–Si109–O107": 76, "Zr97–O107–Si109": 114, "Si109–N114–Zr97": 87, "O107–Zr97–N114": 76}, "bonded_neighbours_Å": {"Zr97": "O94 2.14, O73 2.20, O103 2.21, O76 2.21, O107 2.26, O100 2.28, N114 2.17", "O107": "Si109 1.65, Zr83 2.11, Zr97 2.26", "Si109": "H111 1.48, H110 1.49, O107 1.65, N129 1.78", "N114": "C113 1.45, C115 1.48, Zr97 2.17"}, "bader_charges_e": {"Zr97": 2.66, "O107": -1.51, "Si109": 2.87, "N114": -1.27, "sum over the atoms from the gas": 0.19}, "gap_eV": {"r²SCAN+rVV10": 2.36, "HSE06-D3(BJ)": 3.28}, "dipole_e_Å": 0.29}, {"state": "the path's end", "is": "a minimum", "energy_eV": -1.74, "lengths_Å": {"Si109–O107": 1.64, "N114–Zr97": 2.13, "Si109–N114": 3.16, "O107–Zr97": 2.3}, "bonded_neighbours_Å": {"Zr97": "N114 2.13, O94 2.17, O103 2.21, O76 2.22, O73 2.23, O100 2.25, O107 2.30", "O107": "Si109 1.64, Zr83 2.16, Zr97 2.30", "Si109": "H111 1.48, H110 1.50, O107 1.64, N129 1.75", "N114": "C113 1.45, C115 1.48, Zr97 2.13"}, "bader_charges_e": {"Zr97": 2.64, "O107": -1.52, "Si109": 2.9, "N114": -1.26, "sum over the atoms from the gas": 0.25}, "gap_eV": {"r²SCAN+rVV10": 2.52, "HSE06-D3(BJ)": 3.42}, "dipole_e_Å": 0.41}]}, "structures": {"about": "Positions in Å of the reacting groups and the atoms that hold them, with the vacuum along +z. The slab is periodic in its plane, so two bonded atoms may be printed a cell apart. The minima and saddles are r²SCAN+rVV10's.", "the path's start": "O73 0.42 10.24 12.30; O76 -2.40 11.07 12.66; Zr83 2.11 9.26 13.36; Zr93 -1.14 7.01 13.69; O94 0.78 12.66 13.91; Zr97 -0.52 10.97 13.91; O100 -1.75 9.10 14.28; O103 -1.68 12.87 14.37; O107 1.00 10.06 14.80; Si109 0.23 7.44 17.11; H110 -0.45 7.06 15.83; H111 0.70 8.84 17.22; C112 -3.38 7.56 17.41; C113 -2.31 6.56 17.84; N114 -1.05 7.19 18.22; C115 -0.98 7.73 19.57; C116 -0.66 6.69 20.63; H117 -3.63 8.25 18.22; H118 -3.00 8.15 16.57; H119 -4.29 7.05 17.08; H120 -2.68 5.94 18.68; H121 -2.13 5.86 17.01; H122 -0.21 8.52 19.59; H123 -1.93 8.23 19.81; H124 0.32 6.23 20.43; H125 -1.41 5.89 20.64; H126 -0.63 7.14 21.62; C127 1.20 4.21 18.10; C128 1.62 5.05 16.90; N129 1.67 6.50 17.14; C130 2.81 6.95 17.93; C131 4.11 7.07 17.13; H132 0.20 4.49 18.43; H133 1.88 4.33 18.94; H134 1.18 3.15 17.81; H135 2.61 4.72 16.54; H136 0.92 4.86 16.08; H137 2.58 7.93 18.36; H138 2.97 6.28 18.79; H139 4.36 6.13 16.64; H140 3.99 7.87 16.39; H141 4.95 7.34 17.78", "saddle 1": "O73 0.46 10.30 12.29; O76 -2.40 11.08 12.65; Zr83 2.12 9.23 13.32; Zr93 -1.13 7.04 13.67; O94 0.80 12.63 13.96; Zr97 -0.54 10.97 13.88; O100 -1.75 9.12 14.21; O103 -1.67 12.87 14.37; O107 0.93 9.91 14.81; Si109 0.53 8.47 16.72; H110 -0.11 7.71 15.58; H111 1.23 9.68 17.20; C112 -3.40 8.73 17.05; C113 -2.17 7.87 17.31; N114 -0.96 8.63 17.60; C115 -0.98 9.36 18.86; C116 -0.77 8.48 20.09; H117 -3.81 9.17 17.97; H118 -3.14 9.56 16.38; H119 -4.19 8.12 16.60; H120 -2.39 7.16 18.12; H121 -1.98 7.25 16.43; H122 -0.19 10.12 18.82; H123 -1.93 9.91 18.96; H124 0.20 7.97 20.02; H125 -1.54 7.71 20.17; H126 -0.78 9.07 21.01; C127 0.81 5.18 17.93; C128 1.55 5.87 16.78; N129 1.79 7.30 16.98; C130 2.93 7.58 17.86; C131 4.28 7.40 17.17; H132 -0.17 5.63 18.08; H133 1.37 5.25 18.87; H134 0.68 4.12 17.70; H135 2.50 5.36 16.59; H136 0.93 5.75 15.88; H137 2.84 8.61 18.21; H138 2.88 6.94 18.75; H139 4.38 6.41 16.72; H140 4.39 8.18 16.41; H141 5.10 7.52 17.88", "saddle 2": "O73 0.44 10.12 12.41; O76 -2.37 11.07 12.72; Zr83 2.18 9.17 13.26; Zr93 -1.15 7.00 13.63; O94 0.78 12.60 13.95; Zr97 -0.64 11.01 14.09; O100 -1.71 9.00 14.14; O103 -1.69 12.94 14.31; O107 1.18 9.97 14.94; Si109 0.88 9.09 16.30; H110 -0.31 8.19 16.20; H111 1.03 9.88 17.53; C112 -3.53 10.85 16.85; C113 -2.21 10.09 16.84; N114 -1.10 10.79 16.21; C115 -0.68 11.99 16.95; C116 -0.66 11.89 18.48; H117 -3.44 11.83 17.33; H118 -3.90 11.05 15.84; H119 -4.31 10.29 17.38; H120 -1.95 9.83 17.88; H121 -2.35 9.13 16.33; H122 0.34 12.25 16.61; H123 -1.31 12.85 16.68; H124 -0.08 11.05 18.83; H125 -1.67 11.81 18.89; H126 -0.22 12.81 18.88; C127 1.26 6.18 18.08; C128 1.77 6.50 16.68; N129 2.18 7.88 16.43; C130 3.30 8.32 17.28; C131 4.63 7.63 16.98; H132 0.43 6.83 18.35; H133 2.04 6.28 18.83; H134 0.91 5.14 18.12; H135 2.61 5.82 16.44; H136 0.97 6.26 15.97; H137 3.42 9.40 17.13; H138 3.05 8.19 18.34; H139 4.50 6.60 16.63; H140 5.21 8.21 16.25; H141 5.26 7.58 17.87", "the path's end": "O73 0.44 10.13 12.42; O76 -2.38 11.07 12.71; Zr83 2.17 9.18 13.25; Zr93 -1.14 6.99 13.63; O94 0.80 12.59 14.01; Zr97 -0.68 11.01 14.13; O100 -1.68 8.99 14.10; O103 -1.68 12.97 14.26; O107 1.13 9.88 15.00; Si109 0.89 8.83 16.24; H110 -0.29 7.94 16.05; H111 0.74 9.60 17.50; C112 -3.80 10.44 17.03; C113 -2.37 9.93 16.79; N114 -1.52 10.87 16.08; C115 -1.31 12.11 16.86; C116 -0.97 11.93 18.34; H117 -3.82 11.31 17.69; H118 -4.28 10.74 16.09; H119 -4.41 9.65 17.49; H120 -1.93 9.65 17.76; H121 -2.42 9.01 16.21; H122 -0.49 12.67 16.40; H123 -2.20 12.77 16.78; H124 -0.08 11.31 18.48; H125 -1.79 11.49 18.91; H126 -0.76 12.92 18.77; C127 1.36 6.04 18.13; C128 1.90 6.33 16.73; N129 2.23 7.73 16.44; C130 3.32 8.27 17.28; C131 4.69 7.66 17.00; H132 0.47 6.64 18.34; H133 2.10 6.26 18.91; H134 1.09 4.99 18.22; H135 2.78 5.70 16.55; H136 1.14 6.01 16.01; H137 3.37 9.35 17.10; H138 3.07 8.15 18.34; H139 4.63 6.61 16.69; H140 5.24 8.24 16.26; H141 5.32 7.67 17.90"}, "run_times": ["search for the step's paths with the learned potential PET-MAD and D3(BJ) (141 atoms): 12,244 s on 16 vCPUs (Intel Xeon).", "first guesses at the step's saddles with the learned potential PET-MAD and D3(BJ) (141 atoms): 780 s on 16 vCPUs (AMD EPYC).", "searches for saddles and their ends with a learned potential, and not DFT, 3 runs (141 atoms): 36 to 262 s each on one shared H100.", "turning groups about their bonds, with no energies: 4 s on 4 vCPUs (Intel Xeon).", "relaxations with a learned potential, and not DFT, 2 runs (141 atoms): 63 to 94 s each on one shared H100.", "checks of the proposed structures with the learned potential PET-MAD and D3(BJ), 2 runs (141 atoms): 38 to 1,959 s each on 8 vCPUs (AMD EPYC).", "r²SCAN+rVV10 relaxation in VASP, with the learned potential PET-MAD choosing the steps, 18 runs (108 to 141 atoms): 532 to 1,129 s each on 32 vCPUs (AMD EPYC, Intel Xeon).", "r²SCAN+rVV10 single point in VASP, after a rough start in RPBE, 29 runs (108 to 141 atoms): 332 to 1,107 s each on 32 vCPUs (AMD EPYC, Intel Xeon).", "r²SCAN+rVV10 relaxation of a molecule in VASP, with the learned potential PET-MAD choosing the steps, 2 runs (33 atoms): 1,244 to 4,027 s each on 8 vCPUs (AMD EPYC).", "r²SCAN+rVV10 single point of a molecule in VASP, after a rough start in RPBE (33 atoms): 244 s on 8 vCPUs (AMD EPYC).", "r²SCAN+rVV10 search for saddles and their ends in VASP, with the learned potential PET-MAD choosing the steps, 3 runs (141 atoms): 12,992 to 30,022 s each on 32 vCPUs (AMD EPYC, Intel Xeon).", "search for the lowest product with the learned potential PET-MAD and D3(BJ) (141 atoms): 1,196 s on 16 vCPUs (AMD EPYC).", "rev-vdW-DF2 single point in VASP, after a rough start in RPBE, 13 runs (108 to 141 atoms): 338 to 653 s each on 16 vCPUs (AMD EPYC, Intel Xeon).", "RPBE single point in VASP, after a rough start in RPBE, 13 runs (108 to 141 atoms): 243 to 466 s each on 16 vCPUs (AMD EPYC, Intel Xeon).", "HSE06-D3(BJ) single point in VASP, after a rough start in RPBE, 13 runs (108 to 141 atoms): 961 to 1,846 s each on 32 vCPUs (AMD EPYC, Intel Xeon).", "rev-vdW-DF2 single point of a molecule in VASP, after a rough start in RPBE (33 atoms): 1,182 s on 8 vCPUs (Intel Xeon).", "RPBE single point of a molecule in VASP, after a rough start in RPBE (33 atoms): 104 s on 8 vCPUs (Intel Xeon).", "HSE06-D3(BJ) single point of a molecule in VASP, after a rough start in RPBE (33 atoms): 147 s on 8 vCPUs (AMD EPYC).", "r²SCAN+rVV10 force constants by finite differences in VASP, 11 runs (108 to 141 atoms): 5,940 to 27,938 s each on 32 vCPUs (AMD EPYC, Intel Xeon).", "r²SCAN+rVV10 force constants by finite differences in VASP, 2 runs (33 atoms): 7,094 to 12,337 s each on 8 vCPUs (AMD EPYC, Intel Xeon)."]}